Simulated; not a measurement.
{"formula": "Rb2NaUCl6", "space_group": "P2_1/c", "property": "relaxed structure and formation energy", "method": {"name": "r²SCAN+U (U = 1 eV on uranium)", "program": "dft", "known_error": "On oxides and halides of Ce and uranium in our tests, it missed measured formation enthalpies by 0.04 eV per atom on average."}, "notes": ["A learned potential took the relaxation's first steps, and DFT finished it. No distortion of lower symmetry was looked for, except any that an order of spins or orbitals brings, so the crystal may be unstable against one.", "The values with spin–orbit coupling rest on a further run, with no atom moved and the spins started along c. All the others leave it out.", "The hull is built from a list of measured and predicted phases of these elements, in the same method. Most of those were relaxed by a learned potential and then loosely by DFT, which in a few left the potential's cell as it was.", "The energies of the metals with a U, and of O₂, F₂ and Cl₂, each have a shift that is fitted to measured formation enthalpies.", "A label such as Cl1 counts that element's sites, in the structure's order.", "The formation energy is relative to bcc Rb, bcc Na, uranium's fitted energy and Cl₂'s fitted energy.", "Our list of phases has no other structure of this formula, so none was compared.", "The moments on uranium are the spins alone, without the orbital moment, which opposes the spin and is usually as large or larger. The real moments on uranium, and their order, may be quite different, or they may vanish.", "Uranium has no stable isotope, so this crystal is radioactive.", "The formation energy isn't corrected for spin–orbit coupling.", "In our tests on UO₂, CeO₂ and CeF₃, the gap in r²SCAN+U was about 1 to 3 eV too narrow (against the measured gaps in Chen and Kaltsoyannis, J. Phys. Chem. C 126, 11426, 2022; Lukens et al., Chemical Science, 2023; and Itoh et al., Journal of Luminescence, 2009).", "With spin–orbit coupling a gap in r²SCAN+U is usually too narrow, so it needn't be nearer the real one than the gap without.", "r²SCAN+U can choose the wrong magnetic order, or give one to a crystal that really has none."], "caution": "Some of these results are doubtful; see the notes after them.", "values": {"formation_energy_eV_per_atom": -2.248, "energy_above_hull_meV_per_atom": 20, "band_gap_eV": 2.65, "gap_is_direct": true, "least_direct_gap_eV": 2.65, "density_g_per_cm3": 3.41, "volume_Å3_per_atom": 31.35, "magnetic_order": "ferromagnetic", "kind_of_order_is_decided_in_this_method": false, "net_moment_μB_per_formula_unit": 3.0, "band_gap_with_spin_orbit_eV": 2.44, "dimensions_of_bonding": 3, "is_polar": false, "nearest_neighbours_Å": {"U–Cl": 2.76, "Na–Cl": 2.77, "Rb–Cl": 3.31}, "neighbours": {"Rb": "8 Cl at 3.31 to 3.75 Å [1 more Cl at 4.29 Å]", "Na": "6 Cl (2 at 2.77, 2 at 2.81 and 2 at 2.82 Å) [NaCl₆ octahedron]", "U": "6 Cl (2 at 2.76 and 4 at 2.77 Å) [UCl₆ octahedron]", "Cl1": "1 U at 2.77 Å, 1 Na at 2.82 Å and 3 Rb (1 at 3.32, 1 at 3.56 and 1 at 3.69 Å)", "Cl2": "1 U at 2.77 Å, 1 Na at 2.81 Å and 3 Rb (1 at 3.33, 1 at 3.57 and 1 at 3.75 Å)", "Cl3": "1 U at 2.76 Å, 1 Na at 2.77 Å and 2 Rb at 3.31 and 3.34 Å"}, "lowest_mixture_of_other_formulas": [{"formula": "Rb2UCl5", "space_group": "Pnma", "share_of_atoms": 0.8, "formation_energy_eV_per_atom": -2.313, "structure_is_from": "the Materials Project"}, {"formula": "NaCl", "space_group": "Fm-3m", "share_of_atoms": 0.2, "formation_energy_eV_per_atom": -2.086, "structure_is_from": "the Materials Project"}], "energy_above_that_mixture_meV_per_atom": 20}, "structure": {"cell": {"a": 7.491, "b": 7.789, "c": 13.038, "beta": 124.5}, "sites": [["Rb", "4e", 0.2302, 0.0622, 0.7487], ["Na", "2a", 0, 0, 0], ["U", "2d", 0.5, 0, 0.5], ["Cl", "4e", 0.1585, 0.2005, 0.4567], ["Cl", "4e", 0.2582, 0.7062, 0.4564], ["Cl", "4e", 0.3348, 0.0209, 0.2499]], "relaxed_in": "r²SCAN+U (U = 1 eV on uranium)", "before_relaxation": {"source": "a calculated one from the Alexandria database", "space_group": "P2_1/c", "cell": {"a": 7.605, "b": 7.86, "c": 13.217, "beta": 124.75}, "sites": [["Rb", "4e", 0.2327, 0.0578, 0.7488], ["Na", "2a", 0, 0, 0], ["U", "2d", 0.5, 0, 0.5], ["Cl", "4e", 0.1654, 0.2005, 0.4569], ["Cl", "4e", 0.2581, 0.7115, 0.4561], ["Cl", "4e", 0.3371, 0.0224, 0.2532]]}}, "notes_on_the_results": {"notes": ["Through its 6 Cl, Na shares corners with 6 U. Through its 6 Cl, U shares corners with 6 Na. That count leaves out Rb.", "The magnetic order is undecided, since the lowest states are too close to rank with confidence. The spins lie 7.5 Å or more apart and hardly couple, so they would be paramagnetic at all but the lowest temperatures.", "Occupations of the f shells' natural orbitals, out of 1 for each spin, with U = 1 eV on uranium: U, majority 1.00 × 3, 0.04 × 3, 0.00 and minority 0.04 × 3, 0.01 × 3, 0.00. These 5f orbitals are found without spin–orbit coupling, which would mix them, so the real states are combinations of them.", "The electrons with a U may settle in several states, and this is the lowest that a search found in this cell.", "The band gap is direct, at the zone-boundary point k = (0.5, 0, 0). Both edges of the gap belong to the majority spin. Here k is in the reciprocal axes of the conventional cell."]}, "run_times": {"relaxation_and_ground_state": ["The learned potential PET-OMat, first guess at the structure, which DFT may not use (20 atoms): 15 s on 4 vCPUs (AMD EPYC).", "r²SCAN+U single point, 6 runs (20 atoms): from 36 s to 2.2 min (both of those: 18 k-points, spin-polarised) on 4 vCPUs, summing to 6.4 min.", "r²SCAN+U single point, 11 runs (spin-polarised): from 15 s (20 atoms, 24 k-points, light settings) to 2.8 min (40 atoms, 36 k-points) on 16 vCPUs (Intel Xeon), summing to 11 min.", "r²SCAN+U search for the lowest filling of the orbitals, 2 runs (20 atoms, 4 k-points, spin-polarised, light settings): 53 to 77 s each on 4 vCPUs.", "r²SCAN+U relaxation (20 atoms, 18 k-points, spin-polarised, 6 steps): 1.9 min on 16 vCPUs (Intel Xeon).", "r²SCAN+U single point with band energies, 3 runs (20 atoms, spin-polarised): from 31 s (12 k-points, bands at 16 k-points) to 93 s (72 k-points, bands at 55 k-points) on 16 vCPUs (Intel Xeon), summing to 3.5 min.", "r²SCAN+U+SOC single point with band energies, 2 runs (20 atoms, 12 k-points): 3.6 min (bands at 16 k-points) and 36 min (with a search for the band edges over many further k-points) on 16 vCPUs (Intel Xeon).", "Together these used 15 vCPU-hours."]}}